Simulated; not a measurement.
{"formula": "Sr4Pt3Ga", "space_group": "Pmm2", "property": "relaxed structure and formation energy", "method": {"name": "r²SCAN", "program": "our DFT code", "known_error": "On alloys and other crystals with few anions or none in our tests, it missed measured formation enthalpies by 0.05 eV per atom and volumes by 1.5% on average. Its competing phases and elements may have used any of our builds. Put on one zero, their energies agreed within 0.13 meV per atom in nine of ten, but about one magnetic run in fifty ended in another state."}, "notes": ["A learned potential took the relaxation's first steps, and DFT finished it. No distortion of lower symmetry was looked for, except any that an order of spins or orbitals brings, so the crystal may be unstable against one.", "The values with spin–orbit coupling rest on a further run, with no atom moved. All the others leave it out. In our tests on six compounds, our DFT code and VASP differed by 0.01 eV per atom on average in the coupling's effect on the formation energy.", "The hull is built from a list of measured and predicted phases of these elements, in the same method. Most of those were relaxed by a learned potential and then loosely by DFT, which in a few left the potential's cell as it was.", "In our tests the cohesive energies of 22 transition metals missed by 0.4 eV per atom on average, and a compound carries its elements' errors in proportion.", "The states at the Fermi level are averaged over about 0.1 eV.", "A label such as Sr1 counts that element's sites, in the structure's order.", "The formation energy is relative to fcc Sr (ferromagnetic in r²SCAN, unlike the real metal; the moments lower that metal by about 8 meV per Sr atom), fcc Pt and α-Ga.", "Our list of phases has no other structure of this formula, so none was compared."], "structure": {"cell": {"a": 4.379, "b": 4.45, "c": 11.388}, "sites": [["Sr", "1a", 0, 0, 0], ["Sr", "1b", 0, 0.5, 0.303], ["Sr", "1c", 0.5, 0, 0.5133], ["Sr", "1d", 0.5, 0.5, 0.7776], ["Pt", "1a", 0, 0, 0.7226], ["Pt", "1b", 0, 0.5, 0.5739], ["Pt", "1c", 0.5, 0, 0.1996], ["Ga", "1d", 0.5, 0.5, 0.0983]], "relaxed_in": "r²SCAN", "before_relaxation": {"source": "a calculated one from the Alexandria database", "space_group": "Pmm2", "cell": {"a": 4.389, "b": 4.497, "c": 11.44}, "sites": [["Sr", "1a", 0, 0, 0], ["Sr", "1b", 0, 0.5, 0.3025], ["Sr", "1c", 0.5, 0, 0.5132], ["Sr", "1d", 0.5, 0.5, 0.7782], ["Pt", "1a", 0, 0, 0.7227], ["Pt", "1b", 0, 0.5, 0.5738], ["Pt", "1c", 0.5, 0, 0.2007], ["Ga", "1d", 0.5, 0.5, 0.0963]]}}, "values": {"formation_energy_eV_per_atom": -0.814, "energy_above_hull_meV_per_atom": 45, "cohesive_energy_eV_per_atom": 4.2, "band_gap_eV": 0.0, "states_at_fermi_level_per_eV_per_atom": 0.36, "unenhanced_sommerfeld_coefficient_mJ_per_K2_per_mol_of_atoms": 0.84, "density_g_per_cm3": 7.52, "volume_Å3_per_atom": 27.74, "magnetic_order": "none", "formation_energy_with_spin_orbit_eV_per_atom": -0.773, "band_gap_with_spin_orbit_eV": 0.0, "states_at_fermi_level_with_spin_orbit_per_eV_per_atom": 0.38, "dimensions_of_bonding": 3, "is_polar": true, "nearest_neighbours_Å": {"Pt–Ga": 2.51, "Pt–Pt": 2.8, "Sr–Pt": 3.08}, "neighbours": {"Sr1": "3 Pt at 3.16 Å, 4 Ga at 3.32 Å and 6 Sr (4 at 4.02 and 2 at 4.11 Å)", "Sr2": "5 Pt (1 at 3.08 and 4 at 3.34 Å), 2 Ga at 3.20 Å and 4 Sr at 3.93 Å", "Sr3": "7 Pt (4 at 3.20, 2 at 3.24 and 1 at 3.57 Å) and 6 Sr (2 at 3.74 and 4 at 3.93 Å)", "Sr4": "6 Pt (4 at 3.18 and 2 at 3.19 Å), 1 Ga at 3.65 Å and 6 Sr (2 at 3.74 and 4 at 4.02 Å)", "Pt1 and Pt2": "2 Pt at 2.80 Å (105° apart) and 7 Sr at 3.08 to 3.24 Å", "Pt3": "2 Ga at 2.51 Å (125° apart) and 7 Sr (2 at 3.16, 4 at 3.34 and 1 at 3.57 Å)", "Ga": "2 Pt at 2.51 Å (125° apart) and 7 Sr (2 at 3.20, 4 at 3.32 and 1 at 3.65 Å)"}, "lowest_mixture_of_other_formulas": [{"formula": "Sr2Pt2Ga", "space_group": "C2/c", "share_of_atoms": 0.625, "formation_energy_eV_per_atom": -0.946, "structure_is_by_analogy": true}, {"formula": "Sr2Pt", "space_group": "Fm-3m", "share_of_atoms": 0.375, "formation_energy_eV_per_atom": -0.714, "structure_is_from": "Alexandria"}], "energy_above_that_mixture_meV_per_atom": 45}, "notes_on_the_results": {"notes": ["No lower state came from starting with parallel spins."]}, "run_times": {"relaxation_and_ground_state": ["The learned potential PET-MAD, first guess at the structure, which DFT may not use (8 atoms): 10 s on 4 vCPUs (Intel Xeon).", "Our DFT code, r²SCAN single point, 5 runs (8 atoms): from 11 s (168 k-points, light settings) to 32 s (384 k-points) on 4 vCPUs (AMD EPYC), summing to 1.9 min.", "Our DFT code, r²SCAN relaxation (8 atoms, 196 k-points, 5 steps): 16 s on 16 vCPUs (AMD EPYC).", "Our DFT code, r²SCAN single point with band energies (8 atoms, 196 k-points, bands at 207 k-points): 15 s on 16 vCPUs (AMD EPYC).", "Our DFT code, r²SCAN single point with density of states (8 atoms, 96 k-points, 768-point k-mesh for the density of states): 14 s on 16 vCPUs (AMD EPYC).", "Our DFT code, r²SCAN+SOC single point with density of states (8 atoms, 96 k-points, 768-point k-mesh for the density of states): 42 s on 16 vCPUs (AMD EPYC).", "Together these used 31 vCPU-minutes."]}}